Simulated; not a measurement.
{"formula": "NbRhGe", "space_group": "Pnma", "property": "surface energy and work function", "of": {"face": "(1 0 0)", "termination": "Nb, with Rh at 0.75 Å beneath it as cut"}, "method": {"name": "r²SCAN on a slab", "program": "dft", "known_error": "In our r²SCAN tests, work functions were 0.2 eV too low on average and up to 0.7 (37 faces of 16 crystals), and five elements' mean surface energies within 21% of measurement; compounds' are untested."}, "notes": ["The surface stress is rough: in our test on one face of a metal, it went from 0.8 to 1.9 N/m with the mesh and the thickness.", "The cut breaks 21.0 Nb–Rh (2.94 to 3.06 Å), 14.0 Nb–Ge (2.71 Å), 14.0 Nb–Nb (3.29 to 3.41 Å), 7.0 Rh–Ge (2.52 Å) and 7.0 Rh–Rh (2.82 Å) bonds per nm², for the two new faces together.", "The slab is bare and stoichiometric. A learned potential (PET-OMat) chose its cut and starting positions, from which r²SCAN relaxed it. A reconstruction may have been missed, and no other thickness was tried."], "values": {"surface_energy_J_per_m2": 2.69, "work_function_eV": 3.42, "tensile_surface_stress_averaged_over_directions_N_per_m": -3.2, "outer_atoms_move_out_from_slab_middle_A": {"Nb": -0.42}}, "structure": {"cell": {"a": 6.471, "b": 3.838, "c": 7.434}, "sites": [["Nb", "4c", 0.0275, 0.25, 0.1784], ["Rh", "4c", 0.1431, 0.25, 0.562], ["Ge", "4c", 0.261, 0.25, 0.8761]], "relaxed_in": "r²SCAN", "starting_structure": "a calculated one from the Materials Project", "slab": {"atoms": 24, "thickness_A": 12.9, "surface_cell": {"a": 3.84, "b": 7.43, "gamma": 90.0}}}, "ground_state": {"method": "r²SCAN", "program": "dft", "energy_above_hull_meV_per_atom": 0, "magnetic_order": "none"}, "run_times": {"this_property": ["The learned potential PET-OMat, first guess at the structure, which DFT may not use (12 atoms): 9 s on 4 vCPUs (Intel Xeon).", "The learned potential PET-OMat, screening and relaxations of candidate slabs, 3 runs (at most 112 atoms): from 67 s (1 face) to 2.4 min (13 faces) on 16 vCPUs, summing to 5.1 min.", "r²SCAN relaxation in a fixed cell, 3 runs (cell with vacuum): from 33 s (24 atoms, 60 k-points, 6 steps) to 93 s (60 atoms, 20 k-points, 7 steps) on 16 vCPUs (AMD EPYC), summing to 3.1 min.", "r²SCAN single point, 6 runs: from 15 s (12 atoms, 1,320 k-points) to 1.7 min (60 atoms, 48 k-points, cell with vacuum) on 16 vCPUs, summing to 4.2 min.", "Together these used 3.3 vCPU-hours.", "These runs were for 3 cuts of its faces together."]}}